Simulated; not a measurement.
{"formula": "C10H11N3O3", "space_group": "Cc", "property": "band gap under pressure", "method": {"name": "r²SCAN+rVV10, from cells of slightly less and more volume with the shape and atoms relaxed, at 0 K", "program": "dft", "known_error": "In our tests of r²SCAN on nine mostly stiff crystals without moments, the gap's dE/d ln V was on average 1.0 eV from the measured one and its dE/dP 7 meV per GPa, though a soft crystal's error per GPa can be many times that."}, "notes": ["Its molecules, chains or layers are only weakly bound to one another, so the modulus, and any slope per GPa, is rough.", "The remaining notes are on the crystal's structure and ground state.", "In a crystal of molecules, the gap in r²SCAN+rVV10 was typically 35 to 45% narrower than by G₀W₀ in our tests."], "values": {"gap_slope_with_pressure_meV_per_GPa": -96.1, "gap_slope_with_log_volume_eV": 1.23, "least_direct_gap_slope_with_log_volume_eV": 1.23, "hydrostatic_bulk_modulus_GPa": 12.8}, "structure": {"cell": {"a": 10.909, "b": 8.168, "c": 10.942, "beta": 101.86}, "sites": [["C", "4a", 0, 0.0213, 0], ["C", "4a", 0.0226, 0.1665, 0.338], ["C", "4a", 0.0689, 0.082, 0.5891], ["C", "4a", 0.0904, 0.275, 0.4257], ["C", "4a", 0.1128, 0.2309, 0.5536], ["C", "4a", 0.1347, 0.4276, 0.3848], ["C", "4a", 0.2732, 0.2178, 0.0302], ["C", "4a", 0.3263, 0.0615, 0.9971], ["C", "4a", 0.4066, 0.0337, 0.5988], ["C", "4a", 0.4763, 0.4796, 0.8737], ["H", "4a", 0.0068, 0.2005, 0.2402], ["H", "4a", 0.0908, 0.0501, 0.6872], ["H", "4a", 0.1258, 0.45, 0.2851], ["H", "4a", 0.1964, 0.4326, 0.6007], ["H", "4a", 0.2229, 0.2923, 0.8444], ["H", "4a", 0.3165, 0.1571, 0.2737], ["H", "4a", 0.3526, 0.13, 0.6331], ["H", "4a", 0.4224, 0.4392, 0.3045], ["H", "4a", 0.445, 0.0461, 0.1767], ["H", "4a", 0.4828, 0.0911, 0.5637], ["H", "4a", 0.464, 0.364, 0.5279], ["O", "4a", 0.1783, 0.329, 0.6434], ["O", "4a", 0.2746, 0.2553, 0.1401], ["O", "4a", 0.3489, 0.1304, 0.363], ["N", "4a", 0.1824, 0.4663, 0.9683], ["N", "4a", 0.2236, 0.3206, 0.9355], ["N", "4a", 0.2975, 0.0177, 0.8819]], "relaxed_in": "r²SCAN+rVV10", "starting_structure": "a measured one from the Crystallography Open Database"}, "ground_state": {"method": "r²SCAN+rVV10", "program": "dft", "energy_above_hull_meV_per_atom": 288, "band_gap_eV": 2.45, "magnetic_order": "none"}, "notes_on_the_results": {"notes": ["With 2% less and more volume (steps of 0.02 in ln V), and the shape and atoms relaxed, the pressure changes by +0.28 and −0.24 GPa, which is a bulk modulus of 12.8 GPa. Each 1% of volume changes a by 0.71%, b by 0.03% and c by 0.25%, and the angles too.", "The r²SCAN+rVV10 gap changes by −25 meV when squeezed and by +24 meV when stretched, so dE/d ln V is 1.23 eV and dE/dP is −96.1 meV per GPa.", "The gap stays direct, so the least direct gap has nearly the same slope."]}, "run_times": {"this_property": ["r²SCAN+rVV10 relaxation in a fixed cell, 9 runs (54 atoms, 96 k-points): from 48 s (6 steps) to 4.1 min (11 steps) on 16 vCPUs, summing to 16 min.", "r²SCAN+rVV10 single point with band energies, 3 runs (54 atoms, 24 k-points, bands at 47 k-points): 19 to 42 s each on 16 vCPUs (Intel Xeon), summing to 86 s.", "Together these used 4.5 vCPU-hours."]}}